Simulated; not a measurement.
{"formula": "Sc2NbCo9", "space_group": "R-3m", "property": "magnetic moments under pressure", "method": {"name": "r²SCAN, from cells of slightly less and more volume with the shape and atoms relaxed, at 0 K", "program": "dft", "known_error": "In our tests of r²SCAN on three strongly magnetic metals, the net moment's fall with pressure was within 12% of the measured one in two of them, but three times too small in YFe₂, and in 29 crystals whose d ln m/d ln V was 1 or more, another meta-GGA found no magnetic order in half, and typically differed by a factor of two in the rest."}, "notes": ["The remaining notes are on the crystal's structure and ground state.", "r²SCAN puts the magnetic metals Cr, Fe and Co too low in energy beside many of their compounds, so one that has been made can seem unstable, most of all where that element is among its competing phases.", "r²SCAN can give a metal moments that are too large, or that the real one lacks, and can choose the wrong order."], "caution": "Some of these results are doubtful; see the notes after them.", "values": {"log_moment_slope_with_log_volume": 1.2, "hydrostatic_bulk_modulus_GPa": 165}, "structure": {"cell": {"a": 4.774, "c": 23.605}, "sites": [["Sc", "6c", 0, 0, 0.1408], ["Nb", "3a", 0, 0, 0], ["Co", "3b", 0, 0, 0.5], ["Co", "6c", 0, 0, 0.334], ["Co", "18h", 0.1655, 0.8345, 0.2509]], "relaxed_in": "r²SCAN", "starting_structure": "a calculated one from the Alexandria database"}, "ground_state": {"method": "r²SCAN", "program": "dft", "energy_above_hull_meV_per_atom": 72, "magnetic_order": "ferrimagnetic"}, "notes_on_the_results": {"notes": ["With 2% less and more volume (steps of 0.02 in ln V), and the shape and atoms relaxed, in the same magnetic order, the pressure changes by +3.44 and −3.15 GPa, which is a bulk modulus of 165 GPa. Each 1% of volume changes a by 0.36% and c by 0.28%.", "The integral of the spin density's size, which is 1.55 μB per atom, changes by −2.46% when squeezed and by +2.34% when stretched, so d ln m/d ln V is 1.20. The net moment changes by −0.235 and +0.208 μB per formula unit.", "Its elastic constants didn't settle whether the structure is mechanically stable, and these results are for it with its symmetry kept."]}, "run_times": {"this_property": ["r²SCAN relaxation in a fixed cell, 5 runs (12 atoms, 784 k-points, spin-polarised): from 40 s (3 steps) to 4.4 min (4 steps) on 16 vCPUs (Intel Xeon), summing to 7.8 min."]}}